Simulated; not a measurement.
{"formula": "NH6AsO4", "space_group": "I-42d", "property": "the electronic and static permittivities, Born charges and optical vibrations at Γ", "method": {"name": "the dielectric response, starting from the crystal as relaxed in revPBE", "program": "our DFT code", "run_in": "revPBE", "as_run": ["Our DFT code calculated the response to a field and the vibrations at Γ by perturbation theory in revPBE, for the relaxed crystal."], "by_quantity": ["birefringence: revPBE, of the electrons alone, at long wavelengths; in size", "refractive index: revPBE, of the electrons alone, at long wavelengths"], "in_general": "Perturbation theory gives the electronic permittivity and, except in most magnets, the Born charges. Where it can't take the ground state's functional, another stands in. Harmonic vibrations give the ions' part. Against measurements, r²SCAN's electronic permittivity was typically 5% off (HSE06's 2%), at worst 31% high or 66% low, and the top frequency 3%. Across 120 crystals, r²SCAN's static permittivity was typically 4% off below 20, and 21% above. Our DFT code gives the electrons' response and force constants. A repeat uses VASP. Our own scripts take slopes where runs give only forces or Berry phases, impose symmetry and sum rules, find the modes, and apply Gonze and Lee's formulas.", "caveats": ["In the real crystal, the H of each of the shortest hydrogen bonds lies in one of two places at random. Here it lies midway between them."]}, "notes": ["Our DFT code calculated the response to a field and the vibrations at Γ by perturbation theory in revPBE, for the relaxed crystal."], "caution": "Some of these results are doubtful; see the notes after them.", "structure": {"cell": {"a": 7.556, "c": 8.918}, "sites": [["N", "4a", 0, 0, 0], ["H", "8d", 0.3453, 0.25, 0.125], ["H", "16e", 0.0196, 0.6118, 0.3162], ["As", "4b", 0, 0, 0.5], ["O", "16e", 0.0908, 0.6656, 0.858]], "relaxed_in": "revPBE", "starting_structure": "a calculated one from the Materials Project"}, "values": {"electronic_permittivity": 2.43, "static_permittivity": null, "refractive_index": 1.558, "birefringence": 0.083, "lowest_optical_vibration_at_Γ_in_cm⁻¹": -772, "highest_vibration_at_Γ_without_the_longitudinal_shift_in_cm⁻¹": 3143, "highest_vibration_at_Γ_with_the_longitudinal_shift_in_cm⁻¹": 3194}, "notes_on_the_results": {"notes": ["Electronic permittivity ε∞, with the ions held: 2.51 in the plane of a and b and 2.26 along c, with a mean of 2.43. Well below the gap and above the vibrations, the mean gives a refractive index of 1.558, and the birefringence is 0.083, with the lower index for a field along c.", "Born charges in e, as means over directions: N −0.72, H1 +1.08 (principal values +0.14, +0.14 and +2.97), H2 +0.53 (principal values +0.19, +0.23 and +1.15), As +3.03, O −1.64 (principal values −2.66, −1.48 and −0.79).", "The static permittivity is too unsure to count as a result. A vibration at Γ is imaginary, at 772i cm⁻¹, so in revPBE the crystal would distort, unless zero-point motion or heat holds it. The ions' response holds only at a minimum. Moving the atoms along the vibration at 772i cm⁻¹ would lower the space group to Fdd2. From the electrons and the real vibrations alone, the static permittivity would be 7.81 in the plane of a and b and 5.88 along c, with a mean of 7.17.", "Optical vibrations at Γ, without the longitudinal shift, run from 772i to 3143 cm⁻¹, and number 69. Other imaginary ones lie at 758i cm⁻¹. The lowest one's kinetic energy is 76% H and 14% O, and the highest one's 91% H. With the field that a long polar wave brings, the highest frequency in any direction is 3194 cm⁻¹.", "By site, the lowest vibration's kinetic energy is 76% H1 and 14% O."], "on_the_method": {"caveats": ["The static permittivity is too unsure to count as a result. A vibration at Γ is imaginary, at 772i cm⁻¹, so in revPBE the crystal would distort, unless zero-point motion or heat holds it.", "Other imaginary ones lie at 758i cm⁻¹."]}}, "run_times": {"this_calculation": ["Our DFT code, revPBE DFPT Γ-point phonons, permittivity and Born charges with their ground state (24 atoms, 45 k-points, 96-point k-mesh for the field's response in a reduced basis): 64 s on 16 vCPUs (AMD EPYC)."]}}